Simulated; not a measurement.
{"step": "TiCpCl3* → Ti(cyclo[CCHCHCHCH])Cl3* + H*", "covered_by": "Ti*, 24 in the cell, or 17.6 a nm²", "abbreviations": {"Cp": "cyclopentadienyl, C5H5"}, "face": "C54-TiSi₂(111)", "about": "Part of a network of reactions for the thermal atomic layer deposition of TiSi2 on itself. The slab was cut from the crystal at rev-vdW-DF2's lattice (a = 4.805, b = 8.267, c = 8.541 Å), and is 6.9 Å thick, with its lowest 42% of atoms held and Si outermost. In rev-vdW-DF2 it had the lowest surface energy of 26 endings of 9 low-index faces that aren't polar, each in its smallest cell, at chemical potentials midway between those of the film's equilibria with its two neighbouring solids. In rev-vdW-DF2's tests of this slab with Cl, CO and an adatom, a finer k-mesh than the energies' moved an energy of adsorption by up to 0.01 eV (1.1%), a wider cell (where the site was the same) by 0.006 eV (0.5%), and more held layers by 0.04 eV (3.5%), where the percentages are of those energies' mean size. The film is taken to be this form of the crystal, though it may grow in another, or be amorphous.", "method": "Plane-wave PAW DFT in our DFT code. rev-vdW-DF2 made the structures and vibrations, from starts that learned potentials proposed, and r²SCAN+rVV10, optB88-vdW and RPBE are single points on those structures. optB88-vdW is close kin to rev-vdW-DF2, so their agreement shows little. RPBE has no dispersion, so it binds large fragments too weakly, to the slab and to each other. A star marks what is adsorbed. Energies are electronic, with no zero-point energy unless they say so. PET-MAD ran with D3 dispersion. The slab is Ti24Si48, with its lowest 30 atoms held, in a cell of 1.36 nm² by 27.5 Å, with a dipole correction. Its k-mesh is 2×2 shifted for structures and 3×3 for energies, which are extrapolated from a Gaussian smearing of 0.2 eV. Each energy had a search for lower electronic states. rev-vdW-DF2's also tested for a magnet, and the other methods have spin only where it found one. In a bond or a structure the slab's atoms are marked (s) and the layer's (l), and z is from the slab's highest atom under the layer alone. Atoms count as bonded within 1.22 times the sum of their covalent radii plus 0.1 Å, and hollows of different stacking aren't told apart. Wavenumbers are with the slab held still, so by the reduced mass the stretch of a bond to one of its atoms is too low, by up to about half where that atom is much the lighter. The layer is held still too, so the stretch of a heavy atom's bond to one of its light atoms can be several times too low. The layer serves as the surface. Its atoms stay near their places in the lowest arrangement found in which all touch the slab, and none of the slab's moves by over about 1.8 Å. Each energy is taken against that layer alone. Whatever the equation names is added to the whole layer. Whether such a layer would form, or last at a process's temperature, isn't tested here. Each reactant and product is at its lowest found, in a cell of its own with the whole layer.", "the_layer_alone_in_rev-vdW-DF2": {"copies_by_their_bonds": {"Ti to 2 Si": 6, "Ti to 1 Si": 6, "Ti to 4 Si and 2 Ti": 6, "Ti to 3 Si and 1 Ti": 6}, "contacts_of_bonding_length_between_copies": {"Ti–Ti": 78}, "it_rebuilds_the_face": "It moves atoms of the slab by up to about 0.9 Å."}, "search": "The learned potential PET-MAD began 18 scans and 40 guesses with the bonds half made, and refined the lowest. DFT tried 2 of its lowest paths, and a lower one may exist. Moves between sites are taken to be faster than the step.", "known_errors": ["Against 15 barriers of small molecules on Ru, Rh, Ir and NiAl, derived from measurements (three are those of functionals that match molecular beams, one of them RPBE), the mean absolute error was 0.41 eV (46% of the mean size) in rev-vdW-DF2, 0.50 (55%) in r²SCAN+rVV10, 0.35 (39%) in optB88-vdW and 0.16 (18%) in RPBE. On average rev-vdW-DF2 put the 7 from the gas 0.56 eV (77%) too low, the 5 splittings on the surface 0.29 eV (31%) too low and the 3 recombinations 0.28 eV (22%) too high. In rev-vdW-DF2, 29 differences between them of over 0.2 eV (0.87 on average) were 58% off, and 86% had the right sign. So rev-vdW-DF2 missed our pass mark (0.2 eV and 25%, with differences under 50% off and 85% right in sign). RPBE met it. Trends between faces are barely tested. No measured case had a halogen, a precursor or a large ligand, or was on Mo or a silicide.", "In all 26 whole reactions that were checked against tabulated enthalpies (of metal halides, carbonyls and RuO₄), all four methods put the way from the gaseous precursor to the film too far uphill, by a mean 1.6 to 1.9 eV a molecule (47% to 57% of the mean size). Their spread doesn't show this error, and how it's shared among the steps is unknown.", "That check is of clean faces. Among spectators only two values were checked, water's binding among O on Ru and CO's barrier to burning among O on Rh (with 0.44 of a layer, against the measured 0.5), and the mean absolute error was 0.18 eV (20% of the mean size) in rev-vdW-DF2, 0.33 (37%) in r²SCAN+rVV10, 0.18 (21%) in optB88-vdW and 0.27 (30%) in RPBE. These are too few for a pass.", "A lower arrangement may exist. A fragment that is no step's reactant has seldom had such a start.", "Of 161 random states and tops on covered faces, a search twice as long from another seed found one lower by over 0.1 eV for 29 (18%), by 1.12 eV at most, and only a higher one for 25. It found one for 1 of the 2 that had none.", "In 14 random cases with no spin in the narrower cells, VASP's r²SCAN+rVV10 gave the saddles' heights over their two ends within 0.008 eV of this program's on average (1.0% of their mean size), and 0.04 eV at worst."], "outcome": "On the lowest proposed path DFT couldn't converge this step's saddle, so the barrier is only an estimate, which may be too high or too low. The top is no stationary point: DFT relaxed it with its reacting coordinates held where PET-MAD's path was highest, and with springs on any other bond within the adsorbate that was about to part. Its distances from the slab were held too, as a first relaxation slid away from that point or was otherwise unsound. ", "top_above_the_reactants_eV": {"clean": {"rev-vdW-DF2": 0.96, "r²SCAN+rVV10": 1.02, "optB88-vdW": 1.05, "RPBE": 1.36}}, "top_above_the_free_molecule_eV": {"clean": {"rev-vdW-DF2": 0.36, "r²SCAN+rVV10": 0.43, "optB88-vdW": 0.33, "RPBE": 1.73}}, "in_rev-vdW-DF2": {"apart": {"TiCpCl3*": "Ti to 4 Ti; C to 1 Ti (×2); Cl to 2 Ti (×2); Cl to 1 Ti", "H*": "H to 3 Ti"}, "at_the_top": {"bonds_to_the_slab_Å": {"Ti1–Ti(l)": [2.88, 2.94, 3.02, 3.1], "C2–Ti(l)": [2.39], "C4–Ti(l)": [2.08], "H5–Ti(l)": [1.89], "Cl12–Ti(l)": [2.42, 2.58], "Cl13–Ti(l)": [2.45, 2.49], "Cl14–Ti(l)": [2.44]}, "own_bonds_Å": {"Ti1–C2": 2.29, "Ti1–C4": 2.27, "C2–C4": 1.45, "Ti1–C6": 2.36, "C4–C6": 1.42, "Ti1–C8": 2.39, "C6–C8": 1.42, "Ti1–C10": 2.38, "C2–C10": 1.43, "C8–C10": 1.42, "Ti1–Cl12": 2.63, "Ti1–Cl13": 2.83, "Ti1–Cl14": 2.5}, "bader_charge_e": -2.19, "bader_charges_e": {"Ti1": 1.16, "C2": -0.3, "C4": -0.42, "C6": -0.11, "C8": -0.12, "C10": -0.11, "Cl12": -0.75, "Cl13": -0.75, "Cl14": -0.7}, "work_function_eV": {"the_layer_alone": 3.52, "with_it": 3.69}, "moment_of_the_cell_μB": {"the_layer_alone": 4.54, "with_it": 2.43}, "wavenumbers_cm-1": "1122i 36 68 74 92 120 138 145 161 164 172 202 219 223 242 265 298 319 382 568 590 697 714 772 802 817 837 863 968 1019 1046 1087 1192 1304 1334 1362 1394 1409 2888 3113 3124 3136", "structure_Å": "Ti1 0.00 0.00 4.11; C2 -0.86 -2.02 4.74; H3 -0.53 -2.97 4.26; C4 -1.94 -1.16 4.31; H5 -3.02 -1.63 3.39; C6 -2.05 -0.12 5.27; H7 -2.73 0.73 5.19; C8 -1.03 -0.28 6.24; H9 -0.84 0.38 7.08; C10 -0.32 -1.47 5.95; H11 0.52 -1.87 6.52; Cl12 -0.82 2.50 4.01; Cl13 2.30 -1.64 3.92; Cl14 2.03 1.34 4.70; Ti(l) 1.63 -0.96 1.65; Ti(l) 1.25 2.14 2.52; Ti(l) -1.41 -1.86 2.43; Ti(l) -0.43 0.37 1.14; Ti(l) -1.50 2.80 1.70; Ti(l) 4.31 -1.86 2.46"}}, "notes": ["TiCpCl3* is bound differently on the clean face (no bond to the slab), so the two faces' values are of unlike states.", "Past the top further bonds part, to give Ti(cyclo[CCHCHCHCH])Cl2* + Cl* + H*, so the path doesn't end at the equation's products.", "The two faces' tops are bound in unlike ways, so their difference includes a change of path."], "doubts": ["Some of these results are doubtful; see the notes after them."], "notes_on_the_results": {"doubts": ["TiCpCl3* had the program's warning on its electronic state: changed order.", "In rev-vdW-DF2 3 of 5 starts of TiCpCl3* didn't stay as they were. The lowest of those became TiCpCl2* + Cl*, 0.69 eV below the given state, which may be short-lived.", "On PET-MAD 76 of 112 starts of TiCpCl3* broke up, so it may split as it lands. Its state is only the lowest that stayed whole.", "H* had the program's warning on its electronic state: changed order."]}, "run_times": ["a search for a fragment's layers with the learned potential PET-MAD (104 atoms): 3,936 s on 16 vCPUs (AMD EPYC).", "anneals by molecular dynamics, and relaxations with a learned potential, and not DFT (96 atoms): 111 s on one shared H100.", "relaxations with a learned potential, and not DFT (96 atoms): 1 s on one shared H100.", "rev-vdW-DF2 relaxation of a slab in our DFT code, 4 runs (96 atoms): 233 to 412 s each on 16 vCPUs (AMD EPYC).", "rev-vdW-DF2 single point on a slab in our DFT code, with a search for lower electronic states, 3 runs (96 atoms): 186 to 1,286 s each on 16 vCPUs (AMD EPYC).", "a search for a fragment's poses with the learned potential PET-MAD (110 atoms): 1,924 s on 16 vCPUs (AMD EPYC).", "a search for a step's saddles with the learned potential PET-MAD (110 atoms): 1,648 s on 16 vCPUs (Intel Xeon).", "rev-vdW-DF2 search for a saddle and its ends in our DFT code, with the learned potential PET-MAD choosing the steps, 2 runs (110 atoms): 9,820 to 22,191 s each on 16 vCPUs (AMD EPYC, Intel Xeon).", "r²SCAN+rVV10 single point on a slab in our DFT code, with a search for lower electronic states (96 atoms): 538 s on 16 vCPUs (AMD EPYC).", "optB88-vdW single point on a slab in our DFT code, with a search for lower electronic states (96 atoms): 367 s on 16 vCPUs (AMD EPYC).", "RPBE single point on a slab in our DFT code, with a search for lower electronic states (96 atoms): 251 s on 16 vCPUs (AMD EPYC).", "rev-vdW-DF2 relaxation of a held top in our DFT code, with the learned potential PET-MAD choosing the steps (110 atoms): 470 s on 16 vCPUs (Intel Xeon).", "rev-vdW-DF2 single point on a slab in our DFT code, with a search for lower electronic states (110 atoms): 942 s on 32 vCPUs (Intel Xeon).", "r²SCAN+rVV10 single point on a slab in our DFT code, with a search for lower electronic states (110 atoms): 1,236 s on 32 vCPUs (AMD EPYC).", "optB88-vdW single point on a slab in our DFT code, with a search for lower electronic states (110 atoms): 191 s on 32 vCPUs (AMD EPYC).", "RPBE single point on a slab in our DFT code, with a search for lower electronic states (110 atoms): 591 s on 32 vCPUs (Intel Xeon).", "rev-vdW-DF2 force constants of an adsorbate by finite differences in our DFT code, 3 runs (110 atoms): 1,147 to 1,693 s each on 16 vCPUs (Intel Xeon)."]}